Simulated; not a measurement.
{"formula": "GaAlN2", "space_group": "P-4m2", "property": "point defect", "of": {"defect": "interstitial Al"}, "method": {"name": "HSE06 supercell at one k-point, with the atoms held where r²SCAN left them after a search in PBEsol, and corrected for its size", "program": "VASP 6.6.1, with our DFT code for the band gap and the permittivities, and pydefect 0.10.1 for the correction"}, "notes": ["Charges from +3 to −3 were calculated, in a supercell of 72 atoms whose images lie 9.9 Å apart. There, at one mean-value k-point, away from Γ, VASP relaxed 20 defect structures with PBEsol, and then, with r²SCAN, the best at each charge that the defect held. A relaxation stops, often at its first step in the second functional, once it is predicted to gain under 4 meV more in the first or 8 meV in the second, and that gain is counted. One that runs out of steps may have up to 50 meV left. The size correction (after Kumagai and Oba) uses a static permittivity of 8.8 to 8.9 by axis.", "VASP then ran HSE06 on six of the defect's structures and on the perfect cell, with the atoms held. Those are the states that were stable in r²SCAN or might become so, and the hybrid hasn't tested any other charge. The valence-band top is the perfect cell's highest level, moved by r²SCAN's step from its k-point to the true top, and the gap of 4.2 eV is HSE06's by our DFT code.", "Only its likeliest places were calculated, so a lower one may have been missed. Only the nearest neighbours are listed, so longer bonds may be left out.", "The remaining notes are on the crystal's structure and ground state.", "The gap in r²SCAN is typically 20 to 30% too narrow, by our tests."], "caution": "Some of these results are doubtful; see the notes after them.", "structure": {"cell": {"a": 3.139, "c": 4.423}, "sites": [["Ga", "1a", 0, 0, 0], ["Al", "1c", 0.5, 0.5, 0.5], ["N", "2g", 0, 0.5, 0.2609]], "relaxed_in": "r²SCAN", "starting_structure": "a calculated one from the Open Quantum Materials Database"}, "values": {"host_band_gap_eV": 4.17, "stable_charges": null, "transition_levels": [{"charges": "+3/+2", "above_valence_band_eV": null, "below_conduction_band_eV": null}, {"charges": "+2/-1", "above_valence_band_eV": null, "below_conduction_band_eV": null}]}, "ground_state": {"method": "r²SCAN", "program": "our DFT code", "energy_above_hull_meV_per_atom": 16, "magnetic_order": "none"}, "notes_on_the_results": {"notes": ["As the Fermi level rises through the gap, the defect's charge seems to go from +3 to +2, then −1. (+3/+2) isn't settled: at a charge of +2, the study in r²SCAN, with self-interaction taken out, traps its electron, and the hybrid binds it less than that study does, and by under 0.6 eV if at all, on a structure from that study. Whatever that state's energy, the charges +3 and +1 cross 3.69 eV above the valence-band top and 0.48 eV below the conduction-band bottom. (+2/−1) isn't settled: at a charge of +2, the study in r²SCAN, with self-interaction taken out, traps its electron, and the hybrid binds it less than that study does, and by under 0.6 eV if at all, on a structure from that study. The charge of −1 may not be stable at all, since the state at a charge of +2 may lie lower.", "Counting from the valence-band top, the study from r²SCAN's energies, in the same gap, has (+3/+2) at 3.13 eV; (+2/−1) unsettled at 3.78 eV; (−1/−2) at 4.13 eV. That study's energy at a charge of +2 isn't plain r²SCAN's, whose self-interaction tends to spread a carrier. The trapped electron's energy is taken from its orbital, as calculated in the same structure without that carrier. Not all of that study's levels are settled.", "At a charge of +3, it has 4 N at 1.85 Å. At a charge of −1, it has 3 N at 1.87 to 1.91 Å and 1 Ga at 2.19 Å, and one Ga atom has moved 1.8 Å away from it.", "With self-interaction taken out, the study in r²SCAN traps an electron 1.04 eV from the conduction-band bottom, at a charge of +2. Methods can differ by half an eV or more on such a carrier, even on one structure.", "These further numbers aren't settled. A state at a charge of +2 isn't counted, since a carrier is bound less than in r²SCAN with its self-interaction taken out. If it is counted, then by HSE06's own states, at +3, +2, +1, 0, −1 and −2, (+3/+2) lies 0.58 eV below the conduction-band bottom, and (+2/−1) lies 0.54 eV below the conduction-band bottom.", "HSE06 often makes so wide a gap too narrow, by a few tenths of an eV or, in the widest, by over 2 eV, so levels may lie further from one edge or both than is given, and one just inside the true gap may be missed.", "The remaining notes are on the crystal's structure and ground state.", "Another structure of this formula, one from the Materials Project in space group P3m1, lies 8 meV per atom below the crystal."], "on_the_method": {"known_error": "This sort of defect wasn't checked systematically, but donors' levels deeper than 0.1 eV were 0.3 eV from measured ones on average, and anion vacancies' 0.5 eV."}}, "run_times": {"this_property": ["Our DFT code, r²SCAN single point (4 atoms, 192 k-points): 4 s on 4 vCPUs (Intel Xeon).", "Our DFT code, HSE06 single point with band energies (4 atoms, 108 k-points, bands at 1 k-point): 6 s on 16 vCPUs (Intel Xeon).", "Our DFT code, r²SCAN single point with band energies (4 atoms, 567 k-points, bands at 4 k-points): 5 s on 4 vCPUs (Intel Xeon).", "Our DFT code, r²SCAN DFPT Γ-point phonons, permittivity and Born charges with their ground state (4 atoms, 192 k-points, further k-points of its own for the field's response): 11 s on 4 vCPUs (AMD EPYC).", "pydefect, finite-size charge corrections, 31 runs: 1 to 4 s each on 4 vCPUs (AMD EPYC), summing to 66 s.", "Its runs, timed or not, include those on the perfect crystal, and the semilocal search for the defect's structures."]}}